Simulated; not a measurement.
{"material": "amorphous SiO₂/largely crystalline HfO₂ with an oxide layer of 50% V and 50% Y, at 3.6×10¹⁴ cations/cm²", "family": "thinner and thicker dipole layers between amorphous silica and largely crystalline hafnia", "design": {"dopant": "V", "codopant": "Y", "share": 50, "cations": 4}, "added_cations_1e14_per_cm2": {"V": 1.81, "Y": 1.81}, "method": "Learned potentials made this structure. NEP89 quenched the two films, and PET-MAD relaxed them, and then, with every mass set to 25 u, melted the middle of the stack at 5000 K, held it at 3200 K for 4.5 ps, cooled it to 1400 K in 9 ps and then to 100 K, and relaxed it. r²SCAN at 500 eV (PAW, Γ point, dipole correction) then relaxed it for up to 12 steps, towards 0.12 eV/Å. Atoms tagged 0 stayed where the potentials put them, and those tagged 2 moved as one body. The undoped stacks' and crystalline oxides' values were calculated beforehand in the DFT code, with the same PAW files. A threshold shift is the vacuum step of a blank, which is the same stack with a layer of HfO₂, less this stack's. The blank's layer has as many cations as this one. What HSE06 adds to the blank is taken from a blank with eight. No cell was tested for whether bonds still join the silica to the hafnia.", "check_against_measurements": "At this dose the method failed its check. With La, Al and Y, mean shifts from the blank were 0.165 V off, where predicting no shift gives 0.166, though the three came out in the measured order. From the stack with no layer, which wasn't the check's zero, they were 0.05 V off. The measured values were interpolated or scaled from other doses, and the other elements and quantities are unchecked at this one. No measured shift was compared for V. Measured with Y alone, in other stacks: −0.14 V for 0.1 nm of its oxide, and −0.22 V for 0.7 nm (Zheng et al., IEEE Transactions on Electron Devices, 2022).", "limits": "There is no silicon channel, gate metal or fixed charge, and the layer was put at the interface by hand. The potentials have no explicit long-range electrostatics. PET-MAD's energies favour large dipoles more than r²SCAN's do, so it probably exaggerates differences between layers. The slab's free faces can set its gap. The melt's height is fixed by an assumed volume for each oxide, which the added thickness mostly repeats.", "note": "This is one small glass. Its step scatters from glass to glass by 0.6 to 1.2 V, depending on the layer, so only the mean of many is a prediction. A state's shares are as the DFT code divides it among the atoms, and another division would give other shares.", "zero_of_the_shifts": "The blank only adds HfO₂ to HfO₂, which should shift nothing, yet its vacuum step lies 0.21 ± 0.05 V from that of the stack with no layer, for an unknown cause. So the zero of these shifts is unsure by about that much, and those from the blank were mostly more negative than the measured ones. This layer's mean shift is negative from the blank and positive from the stack with no layer, so the calculation doesn't show which way it moves a threshold.", "threshold_shift_of_all_cells_V": {"mean": -0.202, "standard_error": 0.075, "cells": 128, "mean_from_the_stack_with_no_layer": 0.011}, "r2SCAN": {"vacuum_step_hafnia_less_silica_eV": -1.326, "slab_gap_eV": 2.841, "highest_filled_state_shares": {"O": 0.96, "Si": 0.03, "Hf": 0.0, "Y": 0.01, "V": 0.0}, "lowest_empty_state_shares": {"O": 0.28, "Si": 0.01, "Hf": 0.0, "Y": 0.01, "V": 0.7}, "threshold_shift_V": -0.102, "largest_force_left_eV_per_angstrom": 0.118, "dopants": {"V": {"effective_coordination_number": 3.69, "oxygen_bond_angstrom": 1.698, "share_of_its_oxygens_on_Si": 0.25, "share_of_its_oxygens_on_Hf": 0.38}, "Y": {"effective_coordination_number": 5.11, "oxygen_bond_angstrom": 2.23, "share_of_its_oxygens_on_Si": 0.4, "share_of_its_oxygens_on_Hf": 0.6}}, "Si_O_Si_bridges": 43, "oxygens_on_one_Si": 10, "O_O_bonds": 0}, "structure_from_the_learned_potentials": {"cell_angstrom": [10.5, 10.5, 28.0], "elements": "O O O O O Si Si O O O O O O O Si O O Si O O O Si Si Si Si O O Si O O O Si O Si O O O O O O O Si O O O Si O Si O O Si Si O O Si O Si O O Si Si O O O Si O Si O O Si O Si O O O O Hf Hf O Hf Hf O O O O O O O O Hf O O Hf Hf O Hf O Hf Hf O O O Hf O Hf Hf O Hf O Hf O O O O Hf O Hf Hf O Hf O Hf O Hf O O O O O O O O O O O O O O O Hf Hf Hf O O O Y O V V O Y O O O O O", "tags": "000100001100000111100001011101001111100100100110101111101101001110011110211212212211111222212122211111211222112122121222111211122212112221212112111111111111", "positions_angstrom": [[8.595, 2.858, 5.286], [7.49, 2.323, 7.596], [4.572, 2.184, 7.881], [10.111, 9.744, 18.881], [8.938, 7.068, 8.537], [7.246, 3.088, 6.187], [4.482, 1.883, 6.291], [7.182, 4.684, 6.47], [7.371, 2.485, 11.626], [3.35, 0.817, 9.654], [0.291, 10.341, 7.951], [3.583, 8.041, 5.834], [9.866, 8.601, 6.244], [5.073, 6.066, 6.398], [10.054, 2.414, 5.888], [7.271, 5.142, 11.028], [1.945, 3.049, 11.678], [4.596, 1.814, 9.461], [4.399, 3.023, 10.514], [5.875, 2.416, 5.607], [7.478, 7.368, 6.436], [3.532, 6.531, 6.438], [8.811, 2.454, 8.518], [4.719, 8.015, 11.51], [6.568, 6.095, 6.973], [8.708, 3.666, 9.553], [2.051, 9.312, 10.591], [4.158, 0.815, 13.593], [2.935, 6.519, 7.959], [2.951, 5.022, 10.29], [10.207, 0.818, 5.55], [3.209, 9.513, 6.422], [3.932, 2.229, 14.342], [0.703, 8.552, 14.53], [0.946, 8.967, 12.98], [3.404, 8.147, 12.519], [9.057, 1.142, 9.483], [2.65, 5.409, 5.624], [6.499, 6.269, 8.594], [5.974, 1.096, 9.937], [4.184, 0.282, 6.046], [2.167, 3.931, 6.166], [0.9, 6.216, 9.166], [8.343, 9.506, 8.063], [10.048, 2.59, 7.498], [6.624, 6.404, 10.202], [5.422, 0.992, 12.565], [9.527, 10.202, 8.96], [5.136, 6.584, 10.886], [0.786, 3.398, 5.462], [3.33, 3.887, 11.395], [2.278, 9.382, 12.191], [10.056, 8.921, 9.878], [4.544, 9.018, 10.253], [10.162, 7.213, 9.67], [2.064, 4.099, 7.8], [3.244, 9.724, 9.566], [2.394, 4.002, 16.131], [1.741, 9.798, 5.826], [8.15, 3.775, 11.061], [8.673, 8.107, 7.268], [3.147, 9.31, 8.024], [9.862, 6.644, 11.118], [5.879, 8.511, 12.528], [7.414, 8.704, 11.955], [3.262, 2.797, 5.761], [2.335, 5.307, 8.871], [7.393, 7.784, 10.614], [7.58, 10.283, 11.615], [6.58, 1.073, 11.457], [8.394, 8.107, 13.103], [0.245, 10.005, 6.36], [3.899, 2.706, 22.647], [3.177, 6.238, 15.065], [7.7, 7.742, 17.177], [1.458, 2.706, 22.708], [9.08, 1.17, 18.541], [2.607, 4.455, 22.282], [9.107, 7.955, 20.693], [0.902, 9.856, 16.978], [0.019, 6.204, 21.183], [9.148, 9.71, 22.644], [2.425, 6.494, 17.884], [4.583, 8.024, 16.888], [10.034, 6.212, 19.135], [2.353, 9.484, 18.4], [5.171, 0.899, 17.026], [9.147, 2.71, 22.646], [6.706, 2.707, 22.701], [2.606, 0.955, 22.281], [6.387, 0.958, 20.883], [8.138, 2.811, 17.905], [7.853, 4.457, 22.275], [1.452, 2.648, 17.36], [1.458, 9.704, 22.706], [0.02, 2.707, 21.177], [9.11, 0.963, 20.69], [7.894, 7.896, 15.097], [3.67, 0.622, 18.348], [7.683, 0.064, 17.677], [0.82, 4.493, 13.79], [2.89, 0.3, 12.648], [2.606, 7.954, 22.284], [0.212, 7.78, 17.191], [4.151, 8.118, 14.958], [5.269, 6.208, 21.173], [6.383, 4.458, 20.884], [7.854, 7.956, 22.276], [3.897, 4.49, 12.769], [3.883, 4.217, 14.778], [3.859, 0.958, 20.696], [2.063, 8.809, 15.434], [6.707, 6.208, 22.699], [3.9, 9.71, 22.653], [3.629, 7.88, 18.656], [3.858, 7.961, 20.696], [9.264, 7.909, 18.47], [7.856, 0.958, 22.273], [1.135, 0.956, 20.892], [0.022, 9.705, 21.177], [6.006, 7.216, 15.056], [9.254, 4.419, 18.57], [6.955, 9.697, 15.264], [5.269, 2.707, 21.174], [5.541, 4.659, 15.931], [0.26, 1.896, 13.613], [5.193, 6.445, 18.924], [1.133, 4.458, 20.896], [1.46, 6.205, 22.714], [3.902, 6.208, 22.65], [10.48, 2.754, 19.07], [6.708, 9.708, 22.701], [10.404, 1.168, 17.061], [2.316, 0.876, 16.742], [9.104, 4.463, 20.691], [3.856, 4.461, 20.694], [9.148, 6.206, 22.655], [0.066, 4.48, 17.019], [1.135, 7.951, 20.895], [6.03, 6.394, 17.126], [5.268, 9.708, 21.178], [1.45, 5.968, 16.304], [7.636, 5.259, 17.674], [6.385, 7.958, 20.884], [8.296, 5.844, 14.83], [7.643, 3.923, 15.873], [7.223, 1.843, 15.432], [0.526, 3.211, 12.756], [6.695, 0.51, 16.311], [2.841, 2.432, 18.684], [9.674, 6.012, 13.061], [4.388, 10.041, 14.558], [9.412, 3.933, 12.09], [10.042, 9.377, 15.287], [0.427, 6.96, 14.627], [4.865, 9.634, 19.133]]}, "structure_after_r2SCAN": {"cell_angstrom": [10.5, 10.5, 28.0], "elements": "O O O O O Si Si O O O O O O O Si O O Si O O O Si Si Si Si O O Si O O O Si O Si O O O O O O O Si O O O Si O Si O O Si Si O O Si O Si O O Si Si O O O Si O Si O O Si O Si O O O O Hf Hf O Hf Hf O O O O O O O O Hf O O Hf Hf O Hf O Hf Hf O O O Hf O Hf Hf O Hf O Hf O O O O Hf O Hf Hf O Hf O Hf O Hf O O O O O O O O O O O O O O O Hf Hf Hf O O O Y O V V O Y O O O O O", "tags": "000100001100000111100001011101001111100100100110101111101101001110011110211212212211111222212122211111211222112122121222111211122212112221212112111111111111", "positions_angstrom": [[8.595, 2.858, 5.286], [7.49, 2.323, 7.596], [4.572, 2.184, 7.881], [10.028, 9.742, 18.776], [8.938, 7.068, 8.537], [7.246, 3.088, 6.187], [4.482, 1.883, 6.291], [7.182, 4.684, 6.47], [7.306, 2.499, 11.586], [3.313, 0.839, 9.647], [0.291, 10.341, 7.951], [3.583, 8.041, 5.834], [9.866, 8.601, 6.244], [5.073, 6.066, 6.398], [10.054, 2.414, 5.888], [7.252, 5.156, 11.035], [1.936, 3.063, 11.654], [4.575, 1.814, 9.451], [4.395, 3.031, 10.495], [5.875, 2.416, 5.607], [7.478, 7.368, 6.436], [3.532, 6.531, 6.438], [8.811, 2.454, 8.518], [4.681, 8.024, 11.474], [6.568, 6.095, 6.973], [8.685, 3.674, 9.54], [2.02, 9.314, 10.546], [4.1, 0.819, 13.559], [2.935, 6.519, 7.959], [2.952, 5.039, 10.287], [10.207, 0.818, 5.55], [3.209, 9.513, 6.422], [3.87, 2.238, 14.29], [0.646, 8.547, 14.441], [0.885, 8.98, 12.9], [3.357, 8.145, 12.474], [9.061, 1.145, 9.482], [2.65, 5.409, 5.624], [6.499, 6.269, 8.594], [5.942, 1.074, 9.917], [4.184, 0.282, 6.046], [2.167, 3.931, 6.166], [0.906, 6.227, 9.166], [8.343, 9.506, 8.063], [10.048, 2.59, 7.498], [6.6, 6.414, 10.197], [5.37, 0.992, 12.535], [9.527, 10.202, 8.96], [5.107, 6.592, 10.866], [0.786, 3.398, 5.462], [3.327, 3.893, 11.375], [2.234, 9.384, 12.143], [10.048, 8.921, 9.878], [4.52, 9.043, 10.236], [10.161, 7.215, 9.661], [2.064, 4.099, 7.8], [3.221, 9.746, 9.551], [2.343, 3.999, 16.06], [1.741, 9.798, 5.826], [8.116, 3.777, 11.041], [8.673, 8.107, 7.268], [3.147, 9.31, 8.024], [9.836, 6.628, 11.094], [5.83, 8.525, 12.5], [7.37, 8.718, 11.933], [3.262, 2.797, 5.761], [2.335, 5.307, 8.871], [7.355, 7.801, 10.593], [7.545, 10.297, 11.611], [6.534, 1.074, 11.438], [8.348, 8.105, 13.063], [0.245, 10.005, 6.36], [3.812, 2.703, 22.556], [3.131, 6.234, 14.985], [7.642, 7.765, 17.126], [1.37, 2.702, 22.617], [9.006, 1.168, 18.436], [2.52, 4.452, 22.191], [9.02, 7.952, 20.603], [0.84, 9.854, 16.883], [-0.069, 6.201, 21.093], [9.061, 9.707, 22.553], [2.356, 6.489, 17.781], [4.505, 8.017, 16.807], [9.991, 6.207, 19.047], [2.272, 9.472, 18.311], [5.071, 0.927, 16.94], [9.06, 2.706, 22.555], [6.619, 2.704, 22.61], [2.519, 0.952, 22.19], [6.3, 0.954, 20.792], [8.1, 2.824, 17.79], [7.766, 4.454, 22.184], [1.386, 2.643, 17.262], [1.37, 9.7, 22.616], [-0.067, 2.704, 21.087], [9.022, 0.96, 20.599], [7.886, 7.925, 15.06], [3.584, 0.614, 18.265], [7.57, 0.116, 17.581], [0.769, 4.47, 13.763], [2.841, 0.299, 12.61], [2.519, 7.951, 22.193], [0.132, 7.763, 17.083], [4.133, 8.107, 14.868], [5.181, 6.204, 21.083], [6.295, 4.454, 20.793], [7.766, 7.953, 22.185], [3.906, 4.502, 12.736], [3.849, 4.228, 14.741], [3.772, 0.954, 20.605], [1.999, 8.817, 15.342], [6.619, 6.204, 22.608], [3.812, 9.706, 22.562], [3.556, 7.871, 18.565], [3.771, 7.958, 20.606], [9.218, 7.897, 18.388], [7.769, 0.954, 22.182], [1.048, 0.953, 20.801], [-0.065, 9.702, 21.086], [5.981, 7.235, 15.005], [9.209, 4.42, 18.483], [6.898, 9.7, 15.186], [5.182, 2.704, 21.084], [5.496, 4.679, 15.877], [0.288, 1.866, 13.575], [5.123, 6.448, 18.846], [1.046, 4.454, 20.805], [1.372, 6.201, 22.623], [3.815, 6.204, 22.559], [10.408, 2.746, 18.976], [6.62, 9.705, 22.611], [10.325, 1.156, 16.958], [2.245, 0.869, 16.649], [9.017, 4.46, 20.6], [3.768, 4.458, 20.603], [9.061, 6.203, 22.564], [0.0, 4.484, 16.918], [1.048, 7.948, 20.804], [5.985, 6.41, 17.063], [5.181, 9.705, 21.087], [1.39, 5.961, 16.207], [7.581, 5.269, 17.608], [6.297, 7.955, 20.794], [8.256, 5.87, 14.807], [7.587, 3.937, 15.811], [7.113, 1.872, 15.349], [0.51, 3.188, 12.724], [6.583, 0.525, 16.208], [2.768, 2.435, 18.58], [9.613, 5.985, 13.024], [4.345, 10.05, 14.525], [9.377, 3.897, 12.074], [9.96, 9.346, 15.194], [0.399, 6.951, 14.526], [4.787, 9.634, 19.035]]}, "run_times": ["melt and quench of 2 cells with the learned potential PET-MAD, 64 runs (156 atoms): 1,928 to 7,287 s each on 4 vCPUs (AMD EPYC, Intel Xeon).", "r²SCAN relaxation, 128 runs (156 atoms): 80 to 894 s each on 16 vCPUs (AMD EPYC, Intel Xeon).", "HSE06 single point, 4 runs (156 atoms): 507 to 569 s each on 16 vCPUs (AMD EPYC)."]}